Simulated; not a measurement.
{"formula": "CaMg(TeO3)2", "space_group": "C2/c", "property": "lattice thermal conductivity", "of": {"temperature_K": 600}, "method": {"name": "the phonons' Boltzmann equation with three-phonon, four-phonon and isotope scattering, and wave-like tunnelling between branches, on forces from r²SCAN", "program": "The DFT code, phono3py 4.13 and FourPhonon 1.3, with our own scripts for the force constants", "known_error": "In our tests near 300 K, some in PBEsol, crystals that were too anharmonic for this method or had imaginary modes came out at 0.3 to 4 times the measured value."}, "notes": ["The crystal is taken as perfectly ordered, and any mixing of its elements on one kind of site, as in a solid solution, would usually lower the conductivity, and greatly if their masses differ widely.", "An element's sites are numbered in the order in which the structure lists them.", "Wavevectors q are in the reciprocal axes of the conventional cell.", "The values leave out spin–orbit coupling.", "The remaining notes are on the crystal's structure and ground state.", "The gap in r²SCAN is typically 20 to 30% too narrow, by our tests."], "caution": "Some of these results are doubtful; see the notes after them.", "structure": {"cell": {"a": 10.195, "b": 10.323, "c": 7.005, "beta": 116.17}, "sites": [["Ca", "4e", 0, 0.0597, 0.25], ["Mg", "4e", 0, 0.7418, 0.25], ["Te", "8f", 0.1951, 0.3622, 0.2709], ["O", "8f", 0.099, 0.1207, 0.6469], ["O", "8f", 0.1288, 0.367, 0.9789], ["O", "8f", 0.1912, 0.1829, 0.301]], "relaxed_in": "r²SCAN", "starting_structure": "a calculated one from the Alexandria database"}, "values": {"conductivity_W_per_m_K": null}, "ground_state": {"method": "r²SCAN", "program": "dft", "energy_above_hull_meV_per_atom": 95, "magnetic_order": "none"}, "notes_on_the_results": {"notes": ["The conductivity isn't settled, since at 600 K the calculated widths of its phonons are on average 9.8% of their frequencies, and we trust this perturbation theory only up to 8%. Without four-phonon scattering, whose calculated rates are unsure once they are so high, the mean width would be 6.3%. The fitted force constants give no imaginary phonon.", "The solution itself came to 0.96 W/(m K), as a mean over directions. That and the figures below may be far off, and count as no values. In our tests, crystals that were too anharmonic mostly came out at 0.4 to 0.9 times their measured conductivities, but CuI at 4 times. The force constants were fitted to the forces in 70 randomly displaced supercells, with Born charges found by perturbation theory with r²SCAN.", "By direction, the solution came to 1.03 W/(m K) along a, 0.74 along b and 0.99 along c, and its principal values are 0.74, 0.93 and 1.21. The lowest lies along b.", "The heat capacity is 2.32 MJ/(m³ K). In displacements as large as classical thermal motion's, the cubic forces are 25% of the harmonic ones. The strongest bonds set that figure, which says little of a loosely held atom. Over all the modes, most of which carry little heat, the phonons' widths are on average 9.8% of their frequencies, and would be 6.3% without four-phonon scattering. Four-phonon collisions make 33% of the scattering of those that carry the heat.", "Half of the heat is carried by phonons below 56 cm⁻¹, and nine tenths below 319, in a spectrum that reaches 859 and whose widest gap runs from 490 to 600. Half is carried by free paths of over 1.5 nm, in modes that hold 2.9% of the heat capacity. Half is carried by phonons that are faster than 1.8 km/s, and half by those that live longer than 1.2 ps. These medians follow whichever modes still carry the heat, so more scattering can raise them.", "By frequency, in steps of 100 cm⁻¹ from zero, the shares of the heat are 64, 13, 11, 5, 1, 0 and 3%, with 2% above 700. By branch, counted from the lowest at each wavevector, the first 6 carry 11, 22, 12, 8, 4 and 1%, and the other 54 together 42%.", "These are the 8 modes with the largest shares of the heat on this mesh of 350 wavevectors, each with its number of equivalent wavevectors, its frequency, speed and lifetime, and their joint share: branch 3 at q = (0, 1/5, 0), ×2, 25 cm⁻¹, 3.6 km/s, 7.8 ps, 2.9%; branch 2 at q = (0, 0, 1/7), ×2, 16 cm⁻¹, 2.4 km/s, 14 ps, 2.4%; branch 2 at q = (0, 1/5, 1/7), ×4, 26 cm⁻¹, 2.8 km/s, 5.9 ps, 2.4%; branch 2 at q = (1/5, 0, 0), ×2, 20 cm⁻¹, 2.7 km/s, 9.9 ps, 2.2%; branch 3 at q = (1/5, 0, 0), ×2, 28 cm⁻¹, 4.0 km/s, 3.7 ps, 1.8%; branch 2 at q = (1/5, 1/5, −1/7), ×4, 21 cm⁻¹, 1.9 km/s, 8.0 ps, 1.6%; branch 2 at q = (1/5, 1/5, 0), ×4, 26 cm⁻¹, 2.8 km/s, 3.8 ps, 1.5%; branch 1 at q = (1/5, 0, 0), ×2, 15 cm⁻¹, 2.2 km/s, 10 ps, 1.5%. The modes nearest Γ also stand for the longer waves that the mesh misses, so their shares, and those of the lowest frequencies, depend on the mesh. The four-phonon rates are sampled at random, so the lifetime and share of a mode that is scattered mostly that way can be far off.", "It would be 29% higher without four-phonon scattering, the same with one isotope of each element, and the same by relaxation times. Tunnelling between modes gives 56% of it, or 0.53 W/(m K), which is left out of the shares of the heat above. Our own correction for the longest sound waves, which phono3py's mesh samples poorly, gives 5% of the conductivity. In grains of 100 nm, whose walls scatter every phonon, it is 0.93 W/(m K), or 97% as much. That includes 0.53 W/(m K) of tunnelling, which was calculated again with the walls' scattering added to the modes' widths. Of the heat in those grains, tunnelling aside, half is carried below 60 cm⁻¹ and nine tenths below 328, and the lowest three branches carry 42%. With tunnelling, the conductivity within such a grain is 1.00 W/(m K) along a, 0.71 along b and 0.96 along c. Tunnelling isn't calculated again for the mean values without four-phonon scattering and with one isotope of each element, but is held at 0.53 W/(m K).", "By the fitted force constants, the lowest optical mode at Γ is 37 cm⁻¹, moving the atoms mostly along b, with 80% of its kinetic energy on Te and 18% on O (16% on O3); and the lowest mode of the waves that double the cell, at the zone-boundary point q = (1, 0, 0), is 21 cm⁻¹, with 67% of its kinetic energy on Te and 26% on O (11% on O2). Under 40 cm⁻¹ the fit can be off by tens of cm⁻¹, and can hide a weak instability. A mode can be low because its atoms are heavy, so these shares needn't show which atom is held most loosely.", "At 600 K its phonons are strongly damped. Heat then also shifts their frequencies, which is left out, and can change the value by a third or more.", "A separate calculation of its harmonic spectrum, by frozen waves, found no imaginary mode at its own wavevectors."]}, "run_times": {"this_property": ["Drawing of randomly displaced supercells: 2 s on 4 vCPUs (AMD EPYC).", "r²SCAN single point, 60 runs: from 7 s (100 atoms, 2 k-points) to 52 s (100 atoms, 2×2×2 k-mesh) on 16 vCPUs, summing to 18 min.", "r²SCAN single point, 14 runs (60 atoms, 4 k-points): 13 to 30 s each on 4 vCPUs, summing to 6.0 min.", "r²SCAN DFPT permittivity and Born charges with their ground state (20 atoms, 36 k-points, further k-points of its own for the field's response): 16 s on 16 vCPUs (Intel Xeon).", "phono3py and FourPhonon, phonon Boltzmann transport with three-phonon scattering and randomly sampled four-phonon processes, after a fit of force constants to given forces (20 atoms, 350 three-phonon q-points): 6.9 min on 16 vCPUs (AMD EPYC).", "Together these used 7.1 vCPU-hours."]}}